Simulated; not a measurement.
{"formula": "K2Ni(SeO4)2·6H2O", "space_group": "P2_1/c", "property": "relaxed structure and formation energy", "method": {"name": "r²SCAN+U (U = 2.4 eV on Ni)", "program": "dft", "known_error": "On oxides and halides with a U in our tests, it missed measured formation enthalpies by 0.03 eV per atom and volumes by 1% on average. Its competing phases and elements may have used any of our builds. Put on one zero, their energies agreed within 0.13 meV per atom in nine of ten, but about one magnetic run in fifty ended in another state."}, "notes": ["A learned potential took the relaxation's first steps, and DFT finished it. No distortion of lower symmetry was looked for, except any that an order of spins or orbitals brings, so the crystal may be unstable against one.", "The hull is built from a list of measured and predicted phases of these elements, in the same method. Most of those were relaxed by a learned potential and then loosely by DFT, which in a few left the potential's cell as it was.", "The energies of the metals with a U, and of O₂, F₂ and Cl₂, each have a shift that is fitted to measured formation enthalpies.", "The formation energy leaves out zero-point energy, which matters with so much hydrogen.", "A label such as H1 counts that element's sites, in the structure's order.", "The formation energy is relative to bcc K, Ni's fitted energy, H₂ molecules, trigonal Se and O₂'s fitted energy.", "Our list of phases has no other structure of this formula, so none was compared.", "In our tests on oxides of divalent Mn or Ni, the gap in r²SCAN with a U was mostly too narrow, by up to 1.8 eV.", "r²SCAN+U can choose the wrong magnetic order, or give one to a crystal that really has none."], "caution": "Some of these results are doubtful; see the notes after them.", "structure": {"cell": {"a": 6.252, "b": 12.3, "c": 9.102, "beta": 104.12}, "sites": [["K", "4e", 0.3408, 0.1616, 0.6394], ["Ni", "2a", 0, 0, 0], ["H", "4e", 0.0058, 0.1864, 0.8628], ["H", "4e", 0.0718, 0.5973, 0.7624], ["H", "4e", 0.095, 0.1217, 0.2489], ["H", "4e", 0.3147, 0.082, 0.2103], ["H", "4e", 0.3324, 0.6396, 0.5283], ["H", "4e", 0.3365, 0.5542, 0.401], ["Se", "4e", 0.2761, 0.6329, 0.0859], ["O", "4e", 0.033, 0.675, 0.1055], ["O", "4e", 0.0364, 0.1119, 0.8347], ["O", "4e", 0.1654, 0.1093, 0.1652], ["O", "4e", 0.2499, 0.5667, 0.926], ["O", "4e", 0.2957, 0.5638, 0.4978], ["O", "4e", 0.3928, 0.5517, 0.2267], ["O", "4e", 0.4409, 0.7383, 0.0889]], "relaxed_in": "r²SCAN+U (U = 2.4 eV on Ni)", "before_relaxation": {"source": "a calculated one from the Materials Project", "space_group": "P2_1/c", "cell": {"a": 6.328, "b": 12.485, "c": 9.2, "beta": 103.92}, "sites": [["K", "4e", 0.3403, 0.1591, 0.6372], ["Ni", "2a", 0, 0, 0], ["H", "4e", 0.0085, 0.1831, 0.8636], ["H", "4e", 0.073, 0.5951, 0.7653], ["H", "4e", 0.0894, 0.1272, 0.2411], ["H", "4e", 0.3106, 0.0855, 0.2041], ["H", "4e", 0.3345, 0.6371, 0.5282], ["H", "4e", 0.3361, 0.5493, 0.4019], ["Se", "4e", 0.273, 0.6368, 0.0883], ["O", "4e", 0.0296, 0.6788, 0.111], ["O", "4e", 0.0323, 0.1082, 0.8335], ["O", "4e", 0.1629, 0.1134, 0.1585], ["O", "4e", 0.2445, 0.5699, 0.9274], ["O", "4e", 0.298, 0.5609, 0.4992], ["O", "4e", 0.3944, 0.5544, 0.228], ["O", "4e", 0.4374, 0.7425, 0.0886]]}}, "values": {"formation_energy_eV_per_atom": -1.219, "energy_above_hull_meV_per_atom": 0, "band_gap_eV": 4.27, "gap_is_direct": false, "least_direct_gap_eV": 4.41, "density_g_per_cm3": 2.6, "volume_Å3_per_atom": 10.95, "magnetic_order": "ferromagnetic", "kind_of_order_is_decided_in_this_method": false, "net_moment_μB_per_formula_unit": 2.0, "dimensions_of_bonding": 3, "is_polar": false, "nearest_neighbours_Å": {"H–O": 0.98, "Se–O": 1.64, "Ni–O": 2.01, "K–O": 2.74}, "neighbours": {"K": "8 O at 2.74 to 3.38 Å [2 more O at 3.72 to 3.78 Å]", "Ni": "6 O (2 at 2.01 and 4 at 2.09 Å) [NiO₆ octahedron]", "H1, H3 and H4": "1 O at 0.98 Å, facing 1 O at 1.76 to 1.83 Å (O–H···O 168 to 173°)", "H2, H5 and H6": "1 O at 0.98 to 0.99 Å, facing 1 O at 1.67 to 1.71 Å (O–H···O 170 to 177°)", "Se": "4 O (1 at 1.64, 2 at 1.65 and 1 at 1.66 Å) [SeO₄ tetrahedron]", "O1 and O6": "1 Se at 1.65 to 1.66 Å and 1 K at 2.74 to 2.81 Å", "O2 and O3": "2 H at 0.98 to 0.99 Å (105 to 107° apart), 1 Ni at 2.09 Å and 1 K at 2.97 to 3.05 Å", "O4": "1 Se at 1.64 Å and 2 K at 3.00 and 3.38 Å", "O5": "2 H at 0.98 Å (106° apart) and 1 Ni at 2.01 Å", "O7": "1 Se at 1.65 Å and 2 K at 2.80 and 2.91 Å"}, "shortest_distances_of_other_pairs_Å": {"K–Se": 3.53}, "lowest_mixture_of_other_formulas": [{"formula": "H2O", "space_group": "Cmc2_1", "share_of_atoms": 0.484, "formation_energy_eV_per_atom": -1.094, "structure_is_from": "the Materials Project"}, {"formula": "NiSeO4·H2O", "space_group": "C2/c", "share_of_atoms": 0.29, "formation_energy_eV_per_atom": -1.056, "structure_is_from": "the Materials Project"}, {"formula": "K2SeO4", "space_group": "Pnma", "share_of_atoms": 0.226, "formation_energy_eV_per_atom": -1.634, "structure_is_from": "the Materials Project"}], "energy_above_that_mixture_meV_per_atom": -14}, "notes_on_the_results": {"notes": ["The lowest orders that were compared lie within 1 meV per magnetic atom of each other, so in this method the crystal would order only below about 10 K, if at all, unless other pairs of spins couple more strongly.", "The relaxed crystal is itself among the listed phases, one from the Materials Project, and the Materials Project or the COD lists a sample in its space group.", "The magnetic order is undecided, since the lowest states are too close to rank with confidence.", "Occupations of the d shells' natural orbitals, out of 1 for each spin, with U = 2.4 eV on Ni: Ni, majority 1.00 × 5 and minority 1.00 × 3, 0.13, 0.11.", "The band gap is indirect, from the zone-boundary point k = (0.5, 0, 0) to Γ. Both edges of the gap belong to the majority spin. The least direct gap within one spin lies at Γ. Here k is in the reciprocal axes of the conventional cell."]}, "run_times": {"relaxation_and_ground_state": ["The learned potential PET-OMat, first guess at the structure, which DFT may not use (62 atoms): 18 s on 4 vCPUs (AMD EPYC).", "r²SCAN+U single point, 11 runs: from 6 s (62 atoms, 20 k-points, light settings) to 50 s (62 atoms, 63 k-points, spin-polarised) on 16 vCPUs (AMD EPYC), summing to 4.6 min.", "r²SCAN+U relaxation (62 atoms, 12 k-points, spin-polarised, 7 steps): 44 s on 16 vCPUs (AMD EPYC).", "r²SCAN+U single point with band energies, 2 runs (62 atoms, 63 k-points, spin-polarised): 43 s (bands at 20 k-points) and 96 s (bands at 70 k-points) on 16 vCPUs (AMD EPYC).", "Together these used 2.1 vCPU-hours."]}}